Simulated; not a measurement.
{"formula": "CaPd3", "space_group": "R-3m", "property": "orbital make-up of the electronic states", "method": {"name": "r²SCAN, with Löwdin's projections of the states", "program": "our DFT code", "known_error": "In our tests on 61 crystals, our DFT code and VASP agreed within 0.05 eV on a centre and 1 point on a share nine times in ten, but another choice of orbitals often changes a share by 10 to 60% of itself, and typically moves a centre by 0.1 eV, or by 0.3 for an early metal's d and 0.7 for a metal's p."}, "notes": ["Our DFT code projects the states on free atoms' orbitals, made orthogonal by Löwdin's method, and our own script averages over energy, so counts and shares are approximate.", "A shell's centre is the mean energy of the middle 80% of its filled states, over all its element's atoms, and its marks are the means around their 10% and 90% points. Its count includes its share of the bonds, so a formally empty shell has one too.", "Energies are from the Fermi level, and states are counted down to −12 eV. A shell may have gaps between its marks, so its centre is a mean and needn't be a level. Weight in a distant band can pull a mark far out, and the centre too.", "Densities of states are of both spins, and are converged to about 5%, except beside narrow peaks and in dips. Those at the Fermi level are averaged over about 0.1 eV, so beside a steep edge they take in its tail.", "The rest of the states lies in shells that aren't named, such as most elements' outer s, or in no orbital, as between the atoms. Most metals' empty p shells aren't projected on, so their neighbours' counts and shares take in part of that weight.", "The empty d shell of Ca is projected on for the shares, and not for the counts.", "The d shell of Ca is wide enough to take in part of the neighbours' states, so its weight at the Fermi level can be too high."], "structure": {"cell": {"a": 5.342, "c": 26.626}, "sites": [["Ca", "3a", 0, 0, 0], ["Ca", "6c", 0, 0, 0.1399], ["Pd", "3b", 0, 0, 0.5], ["Pd", "6c", 0, 0, 0.3328], ["Pd", "18h", 0.1656, 0.8344, 0.2489]], "relaxed_in": "r²SCAN", "starting_structure": "a calculated one from the Open Quantum Materials Database"}, "values": {"filled_shells": {"Pd 4d": {"electrons_per_atom": 9.4, "centre_eV": -2.59, "lower_mark_eV": -4.3, "upper_mark_eV": -0.9}}, "states_at_the_fermi_level_per_eV_per_atom": 0.74, "mean_states_per_eV_per_atom_in_ranges_from_the_fermi_level": {"−1.5 to 0 eV": 1.24, "−0.3 to 0 eV": 0.7, "0 to 0.3 eV": 0.54, "0 to 1.5 eV": 0.34}, "shares_at_the_fermi_level_percent": {"Pd 4d": 86, "Ca 3d": 4, "the rest": 10}, "states_at_the_fermi_level_per_eV_per_atom_of_its_element": {"Ca 3d": 0.11, "Pd 4d": 0.85}}, "ground_state": {"method": "r²SCAN", "program": "our DFT code", "energy_above_hull_meV_per_atom": 0, "magnetic_order": "none"}, "repeats": [{"of": "the analysis of the shells", "report": ["Our own script projected VASP's r²SCAN states of our DFT code's structure on free atoms' orbitals, made orthogonal by Löwdin's method, so counts and shares are approximate.", "Filled states per atom, of the shells that this analysis covers, with their centre, and in brackets their mean energies around the 10% and the 90% mark: Pd 4d, 9.4 electrons at −2.59 eV (−4.27 to −0.88).", "Energies are from the Fermi level, and states are counted down to −12 eV. A shell may have gaps between its marks, and a little weight in a distant band can pull either one far out."]}, {"of": "the analysis of the Fermi level", "report": ["Our own script projected VASP's r²SCAN states of our DFT code's structure on free atoms' orbitals, made orthogonal by Löwdin's method, so counts and shares are approximate.", "States at the Fermi level, per eV and per atom of each element: Ca 3d 0.113 and Pd 4d 0.863. So the states there are 4% Ca 3d, 86% Pd 4d and 11% in other orbitals. The d shell of Ca is wide enough to take in part of its neighbours' states, so its share can be too high.", "All the states, of both spins, per eV and atom: 0.755 at the Fermi level. Below it they average 0.698 over 0.3 eV and 1.243 over 1.5 eV, and above it 0.542 and 0.343.", "Within 1.5 eV of the Fermi level, and averaged over about 0.1 eV, that density is highest (2.26) at the lower end of that range. It is lowest (0.26) at +0.45 eV."]}], "notes_on_the_results": {"notes": ["Within 1.5 eV of the Fermi level the density of states, per eV and atom and averaged over about 0.1 eV, is highest (2.25) at the lower end of that range. Within 1.5 eV of the Fermi level it is lowest (0.26) at +0.45 eV."]}, "run_times": {"this_property": ["Our DFT code, r²SCAN single point with density of states, 2 runs (12 atoms, 8×8×8 k-mesh, 15×15×15 k-mesh for the density of states): 37 to 47 s each on 16 vCPUs (AMD EPYC).", "Of these, the runs added for the analysis of the shells (methods run: r²SCAN) used 13 vCPU-minutes.", "Of these, the runs added for the analysis of the Fermi level (methods run: r²SCAN) used 9.9 vCPU-minutes.", "A calculation may also rest on runs that weren't added for it."]}}